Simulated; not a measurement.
{"formula": "Ti2TeSe6", "space_group": "C2/m", "property": "effective masses", "method": {"name": "r²SCAN+rVV10 without spin–orbit coupling or phonons, as the bare bands' conductivity masses, averaged over each edge's carriers at 300 K", "program": "The DFT code and BoltzTraP2 26.3.1", "known_error": "Our tests don't cover masses that fail their checks, or that are from a gap under 0.1 eV."}, "caution": "Some of these results are doubtful; see the notes after them.", "values": {"electron_mass_mₑ": null, "hole_mass_mₑ": null}, "structure": {"cell": {"a": 16.491, "b": 3.671, "c": 7.564, "beta": 104.19}, "sites": [["Ti", "4i", 0.3268, 0, 0.6551], ["Te", "2a", 0, 0, 0], ["Se", "4i", 0.1716, 0, 0.1033], ["Se", "4i", 0.1694, 0, 0.5819], ["Se", "4i", 0.4891, 0, 0.7245]], "relaxed_in": "r²SCAN+rVV10", "starting_structure": "a calculated one from the Alexandria database"}, "ground_state": {"method": "r²SCAN+rVV10", "program": "dft", "energy_above_hull_meV_per_atom": 30, "magnetic_order": "none"}, "notes_on_the_results": {"notes": ["Carrier masses, by BoltzTraP2 on the DFT code's bands in r²SCAN+rVV10 without spin–orbit coupling, whose gap is 0.08 eV. They are averaged over the carriers in all of a band edge's valleys at 300 K, with one relaxation time. Below, k is in the reciprocal axes of the conventional cell. The figures in these notes are only a guide, and aren't given as values.", "Electrons, whose edge lies at Γ: 0.33 mₑ along b, 1.23 normal to the ab plane and 4.80 along a, with a harmonic mean of 0.74. Within the layers the mass runs from 0.33 mₑ along b to 1.84 at 22° from [101], with a harmonic mean of 0.56. Their density-of-states mass, with all bands and valleys, is 1.53 mₑ. At the edge's own wavevector, the next band lies 0.34 eV higher. Among the states within 0.1 eV of the edge, that vertical distance falls to about 0.25 eV.", "Holes, whose edge lies at the zone-boundary point k = (0, 0, 0.5): 0.34 mₑ at 15° from the normal to the ab plane, 0.45 along b and 2.02 at 15° from a, with a harmonic mean of 0.54. Within the layers the mass runs from 0.41 mₑ at 22° from [101] to 0.45 along b, with a harmonic mean of 0.43. Their density-of-states mass, with all bands and valleys, is 0.66 mₑ. At the edge's own wavevector, the next band lies 0.44 eV lower. Among the states within 0.1 eV of the edge, that vertical distance falls to about 0.34 eV.", "With a gap under 0.1 eV the masses are unsure, since a slight error in the levels could close it, or change a light mass greatly.", "The remaining notes are on the crystal's structure and ground state.", "In r²SCAN+rVV10, a gap as narrow as this crystal's is often half the real one, or less."]}, "run_times": {"this_property": ["r²SCAN+rVV10 single point with band energies, 6 runs (9 atoms, 240 k-points): from 9 s (bands at 80 k-points) to 19 s (bands at 260 k-points) on 16 vCPUs (AMD EPYC), summing to 86 s.", "BoltzTraP2, band interpolation and Boltzmann transport (9 atoms, 4 bands, 593 irreducible k-points): 7 s on 4 vCPUs (AMD EPYC).", "Together these used 23 vCPU-minutes."]}}